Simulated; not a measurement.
{"material": "amorphous Hf₅₈Si₂₅Nb₁₇ oxide", "family": "amorphous high-κ oxides", "design": {"base": "Hf", "second": "Nb", "second_percent": 17, "third": "Si", "third_percent": 25, "fourth": null, "fourth_percent": 0, "nitrogen": 0}, "nominal_atomic_percent": {"Hf": 18.8, "Nb": 5.51, "O": 67.59, "Si": 8.1}, "method": "One cell of this glass, which learned potentials quenched from the melt and DFT then relaxed. One cell's values scatter about the glass's. Springs kept the hot anions from pairing. So fast a quench leaves more disorder than a real glass has, and the composition may really crystallise or unmix. VASP then calculated the cells in r²SCAN+rVV10 at one k-point, without spin. A cell counts as relaxed if no force is over 0.15 eV/Å. A learned potential proposes how the ions follow a strain or a field, and directions in which it slides are pinned. That can leave one cell's modulus a fifth too high. The moduli are Voigt's averages, an upper bound. Neighbours are counted within 1.32 times the cation's usual distance to its three nearest anions, and their means are over the cations. The mean bond length averages each kind of bond's median. The formation energy is from the elements' crystals and molecules, whose runs had their own cutoff and k-meshes, with no correction. The electrons' responses are plain r²SCAN's. The spectrum is of independent electrons on a finer mesh, with the empty bands raised by HSE06's shift. Tauc's line is fitted where α is 30,000 to 200,000 per cm, and no gap is given where it ends well below the cells' lowest transitions. The index is at 633 nm, from ε∞ in a finite field, with that spectrum's dispersion.", "check_against_measurements": {"summary": "Against measurements on dense films and bulk glasses of oxides and oxynitrides, this method's mean error, and its root-mean-square error in a change, were: density 1% low and 5% (45 cases); Young's modulus 18% low and 21% (29 cases); index 1% high and 3% (34 cases); dielectric constant κ 3% low and 37% (76 cases); Tauc gap 13% low and 23% (31 cases, and 1 with no value). Over amorphous materials of all sorts, they were 1% high and 2% for 50 bond lengths, and 1% high and 13% for 53 coordination numbers. No formation energy or thermal conductivity was compared.", "properties": {"density": {"bar": "met", "least_change_taken_as_resolved": "12%"}, "Young's modulus": {"bar": "missed, with an error in a change of 21% (23% among films), against a bar of 11% and 64% for predicting no change", "least_change_taken_as_resolved": "26%"}, "refractive index": {"bar": "missed, with an error in a change of 4.1% among films, against a bar of 3.5% and 19% for predicting no change", "least_change_taken_as_resolved": "7%"}, "dielectric constant κ": {"bar": "missed, with an error in a change of 37% (45% among films), against a bar of 15% and 90% for predicting no change", "least_change_taken_as_resolved": "57%"}, "Tauc gap": {"bar": "missed, with an error in a change of 23%, against a bar of 9% and 39% for predicting no change", "least_change_taken_as_resolved": "26%"}, "mean bond length": {"bar": "missed, with an error in a change of 2.7% among films, against a bar of 2% and 22% for predicting no change", "least_change_taken_as_resolved": "4%"}, "mean coordination number": {"bar": "missed, with an error in a change of 13% (15% among films), against a bar of 10% and 69% for predicting no change", "least_change_taken_as_resolved": "17%"}}}, "atoms_in_the_cell": {"Hf": 19, "Nb": 6, "O": 69, "Si": 8}, "density_g_per_cm3": 6.456, "youngs_modulus_gpa": 79.775, "mean_coordination": 5.455, "mean_bond_length_angstrom": 1.977, "formation_energy_ev_per_atom": -3.35, "bulk_modulus_gpa": 56.646, "shear_modulus_gpa": 31.525, "failures": [], "structure_from_the_learned_potential": {"cubic_cell_side_angstrom": 11.081, "positions_angstrom": {"Hf": [[5.442, 4.165, 2.736], [3.528, 1.396, 4.35], [6.724, 0.277, 5.897], [0.356, 8.886, 7.67], [8.802, 3.241, 4.558], [7.077, 1.157, 2.632], [8.284, 3.688, 0.673], [2.286, 9.044, 3.678], [2.845, 2.722, 7.787], [10.293, 1.054, 7.123], [1.953, 6.333, 6.487], [9.072, 3.971, 8.178], [7.942, 1.325, 9.36], [10.137, 10.452, 4.27], [4.913, 9.872, 2.292], [4.692, 7.056, 4.954], [7.849, 6.811, 1.665], [0.81, 3.132, 5.351], [10.564, 6.922, 4.322]], "Nb": [[4.658, 6.327, 0.046], [0.656, 3.094, 2.193], [8.341, 8.642, 9.658], [5.55, 5.132, 7.631], [3.673, 10.39, 6.983], [10.902, 5.795, 0.901]], "O": [[2.805, 10.587, 5.3], [2.881, 2.881, 5.716], [4.495, 5.41, 3.855], [5.381, 5.771, 9.439], [3.918, 1.136, 0.273], [7.056, 6.898, 3.578], [4.309, 4.916, 1.114], [0.064, 10.778, 8.699], [3.523, 11.017, 2.902], [6.08, 0.026, 1.048], [6.894, 8.098, 8.472], [9.785, 2.144, 8.815], [4.844, 0.843, 5.817], [8.042, 1.031, 7.305], [6.207, 2.527, 1.067], [2.973, 3.017, 9.75], [2.212, 2.859, 1.161], [2.781, 7.643, 5.215], [1.029, 7.595, 3.367], [6.935, 5.01, 1.532], [6.223, 10.675, 3.642], [8.964, 5.694, 0.189], [7.321, 4.532, 7.433], [9.779, 3.288, 6.417], [2.335, 9.275, 7.608], [4.774, 3.519, 7.676], [8.288, 2.828, 2.583], [5.078, 2.281, 3.361], [5.751, 7.508, 0.953], [8.222, 8.33, 0.386], [4.895, 8.505, 6.556], [10.904, 1.43, 1.829], [5.656, 10.452, 7.731], [4.008, 5.916, 6.692], [0.902, 5.226, 10.455], [10.325, 5.383, 8.486], [1.315, 6.983, 8.386], [9.955, 8.229, 8.934], [1.681, 2.272, 3.688], [10.304, 3.754, 0.937], [9.545, 8.576, 4.24], [8.218, 10.418, 9.528], [6.957, 4.322, 4.307], [6.012, 1.356, 9.759], [1.587, 9.473, 10.351], [10.581, 3.617, 3.758], [3.099, 7.29, 10.738], [6.412, 6.334, 5.974], [1.415, 1.035, 10.544], [0.951, 2.038, 7.113], [0.764, 10.317, 3.524], [10.515, 10.206, 6.343], [7.356, 9.465, 6.148], [9.681, 6.435, 2.447], [2.822, 8.931, 1.599], [7.872, 3.411, 9.817], [0.985, 5.054, 2.126], [7.61, 1.551, 4.63], [0.271, 7.586, 6.145], [4.47, 8.476, 3.569], [0.934, 5.154, 5.289], [10.452, 10.577, 0.187], [1.747, 4.599, 7.89], [10.254, 1.357, 5.048], [8.895, 11.051, 2.49], [3.225, 0.752, 8.015], [8.616, 1.416, 0.344], [0.62, 7.527, 0.646], [8.972, 5.555, 5.041]], "Si": [[0.804, 5.509, 8.897], [1.997, 8.317, 0.345], [6.275, 8.997, 7.254], [5.504, 1.325, 0.176], [0.619, 10.772, 10.225], [2.629, 2.027, 10.933], [7.408, 5.847, 4.768], [9.731, 0.553, 1.187]]}}, "structure_relaxed_by_dft": {"cubic_cell_side_angstrom": 11.072, "positions_angstrom": {"Hf": [[5.422, 4.174, 2.729], [3.483, 1.437, 4.399], [6.676, 0.426, 5.966], [0.405, 8.897, 7.717], [8.784, 3.183, 4.601], [7.058, 1.164, 2.661], [8.308, 3.659, 0.705], [2.235, 9.082, 3.665], [2.863, 2.636, 7.782], [10.297, 1.057, 7.093], [2.027, 6.445, 6.501], [9.049, 3.928, 8.137], [7.978, 1.333, 9.388], [10.001, 10.323, 4.363], [4.811, 9.983, 2.284], [4.736, 7.094, 4.86], [7.867, 6.785, 1.639], [0.885, 3.349, 5.449], [10.609, 6.861, 4.334]], "Nb": [[4.673, 6.275, 11.039], [0.644, 3.039, 2.267], [8.369, 8.629, 9.625], [5.569, 5.106, 7.558], [3.701, 10.354, 6.987], [10.916, 5.75, 0.924]], "O": [[2.818, 10.588, 5.326], [2.93, 3.017, 5.748], [4.455, 5.439, 3.806], [5.438, 5.77, 9.344], [3.934, 1.189, 0.274], [7.05, 6.888, 3.551], [4.358, 4.85, 1.031], [0.075, 10.792, 8.705], [3.385, 11.063, 2.934], [6.067, 0.03, 1.047], [6.976, 8.1, 8.366], [9.827, 2.135, 8.801], [4.773, 0.933, 5.923], [7.981, 1.222, 7.331], [6.255, 2.516, 1.093], [2.855, 3.019, 9.735], [2.201, 2.831, 1.224], [2.831, 7.689, 5.157], [1.01, 7.62, 3.321], [6.987, 4.964, 1.578], [6.1, 10.734, 3.667], [8.981, 5.66, 0.199], [7.318, 4.414, 7.297], [9.933, 3.287, 6.409], [2.423, 9.134, 7.577], [4.746, 3.517, 7.697], [8.354, 2.776, 2.616], [4.961, 2.316, 3.331], [5.815, 7.373, 0.868], [8.23, 8.325, 0.361], [5.002, 8.569, 6.411], [10.893, 1.378, 1.9], [5.675, 10.439, 7.744], [4.049, 5.958, 6.664], [0.824, 5.139, 10.394], [10.247, 5.396, 8.425], [1.32, 6.923, 8.398], [10.001, 8.209, 8.958], [1.656, 2.29, 3.814], [10.321, 3.716, 0.992], [9.464, 8.445, 4.303], [8.281, 10.413, 9.453], [6.941, 4.316, 4.266], [6.04, 1.378, 9.758], [1.541, 9.405, 10.261], [10.613, 3.565, 3.857], [3.125, 7.293, 10.725], [6.43, 6.325, 5.939], [1.424, 0.982, 10.623], [1.013, 1.919, 6.978], [0.664, 10.304, 3.637], [10.534, 10.185, 6.387], [7.45, 9.638, 6.127], [9.707, 6.415, 2.445], [2.752, 9.016, 1.556], [7.918, 3.416, 9.817], [0.998, 5.011, 2.173], [7.344, 1.71, 4.625], [0.336, 7.662, 6.139], [4.453, 8.477, 3.447], [0.995, 5.337, 5.222], [10.449, 10.524, 0.235], [1.625, 4.52, 7.75], [9.79, 1.212, 5.078], [8.837, 10.996, 2.515], [3.195, 0.671, 8.087], [8.648, 1.392, 0.362], [0.647, 7.464, 0.627], [8.986, 5.499, 5.019]], "Si": [[0.744, 5.448, 8.832], [1.997, 8.299, 0.313], [6.362, 9.039, 7.176], [5.523, 1.343, 0.18], [0.606, 10.744, 10.24], [2.601, 2.034, 10.958], [7.425, 5.825, 4.733], [9.719, 0.504, 1.242]]}}, "run_times": ["melt and quench on the learned potential PET-MAD-S 1.6 (with VASP's single points, to correct its pressure), 6 runs (98 to 102 atoms): 5,593 to 6,906 s each on 4 vCPUs (AMD EPYC, Intel Xeon).", "r²SCAN+rVV10 relaxation in VASP, 6 runs (98 to 102 atoms): 320 to 1,515 s each on 16 vCPUs (AMD EPYC, Intel Xeon).", "r²SCAN response to a field in VASP, 4 runs (98 to 102 atoms): 1,713 to 2,559 s each on 16 vCPUs (AMD EPYC).", "r²SCAN+rVV10 force constants in VASP, 4 runs (98 to 102 atoms): 525 to 975 s each on 16 vCPUs (AMD EPYC, Intel Xeon).", "r²SCAN+rVV10 elastic constants in VASP, 6 runs (98 to 102 atoms): 859 to 1,574 s each on 16 vCPUs (AMD EPYC, Intel Xeon).", "HSE06 levels in VASP, 4 runs (98 to 102 atoms): 191 to 259 s each on 16 vCPUs (AMD EPYC).", "r²SCAN optical spectrum in VASP, 4 runs (98 to 102 atoms): 487 to 907 s each on 16 vCPUs (AMD EPYC, Intel Xeon)."]}